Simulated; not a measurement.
{"formula": "Sc2InIO8", "space_group": "Cmmm", "property": "band gap", "method": {"name": "HSE06, without phonons or spin–orbit coupling, but for the values that name the coupling", "program": "dft", "known_error": "In our tests on 31 oxides and halides of Zn, Cd, Ga, In, Ge, Sn or Sb, HSE06's gap was nearly always narrower than the measured one, by 0.55 eV on average."}, "notes": ["The change that spin–orbit coupling makes to the gap is from HSE06 made self-consistent with it."], "structure": {"cell": {"a": 6.625, "b": 6.818, "c": 6.439}, "sites": [["Sc", "4k", 0, 0, 0.2432], ["In", "2b", 0.5, 0, 0], ["I", "2c", 0.5, 0, 0.5], ["O", "4g", 0.1912, 0, 0], ["O", "4h", 0.2168, 0, 0.5], ["O", "8n", 0, 0.3119, 0.2854]], "relaxed_in": "r²SCAN", "starting_structure": "a calculated one from the Alexandria database"}, "values": {"band_gap_eV": 3.44, "gap_type": "direct", "valence_top_at": "Γ", "conduction_bottom_at": "Γ", "least_direct_gap_eV": 3.44, "band_gap_with_spin_orbit_eV": 3.45, "least_direct_gap_with_spin_orbit_eV": 3.45}, "ground_state": {"method": "r²SCAN", "program": "dft", "energy_above_hull_meV_per_atom": 0, "band_gap_eV": 2.29, "band_gap_with_spin_orbit_eV": 2.3, "magnetic_order": "none"}, "run_times": {"this_property": ["HSE06 single point with band energies (12 atoms, 64 k-points, bands at 1 k-point): 23 s on 16 vCPUs (AMD EPYC).", "HSE06 single point (12 atoms, 32 k-points): 7 s on 16 vCPUs (AMD EPYC).", "HSE06+SOC single point (12 atoms, 32 k-points): 67 s on 16 vCPUs (Intel Xeon).", "Together these used 26 vCPU-minutes."]}}